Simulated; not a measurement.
{"formula": "NaZnAsSe3", "space_group": "P2_1/m", "property": "relaxed structure and formation energy", "method": {"name": "r²SCAN+rVV10", "program": "dft"}, "notes": ["A learned potential took the relaxation's first steps, and DFT finished it. No distortion of lower symmetry was looked for, except any that an order of spins or orbitals brings, so the crystal may be unstable against one.", "The hull is built from a list of measured and predicted phases of these elements, in the same method. Most of those were relaxed by a learned potential and then loosely by DFT, which in a few left the potential's cell as it was.", "A label such as Se1 counts that element's sites, in the structure's order.", "The formation energy is relative to bcc Na, hcp Zn, grey As and trigonal Se.", "Our list of phases has no other structure of this formula, so none was compared.", "The gap in r²SCAN+rVV10 is typically 20 to 30% too narrow, by our tests."], "values": {"formation_energy_eV_per_atom": -0.628, "energy_above_hull_meV_per_atom": 76, "cohesive_energy_eV_per_atom": 2.96, "band_gap_eV": 1.37, "gap_is_direct": false, "least_direct_gap_eV": 1.6, "density_g_per_cm3": 4.59, "volume_Å3_per_atom": 24.11, "magnetic_order": "none", "dimensions_of_bonding": 3, "is_polar": false, "nearest_neighbours_Å": {"As–Se": 2.41, "Zn–Se": 2.45, "Na–Se": 3.01}, "neighbours": {"Na": "7 Se at 3.01 to 3.25 Å", "Zn": "4 Se (1 at 2.45, 2 at 2.46 and 1 at 2.55 Å) and 2 Zn at 2.92 Å [ZnSe₄ tetrahedron, angles 105 to 114°]", "As": "5 Se (1 at 2.41, 2 at 2.66 and 2 at 2.81 Å) [AsSe₅ square pyramid]", "Se1": "1 Zn at 2.45 Å, 2 As at 2.66 Å and 3 Na (1 at 3.18 and 2 at 3.25 Å)", "Se2": "3 As (1 at 2.41 and 2 at 2.81 Å) and 2 Na at 3.01 Å", "Se3": "3 Zn (2 at 2.46 and 1 at 2.55 Å) and 2 Na at 3.11 Å"}, "shortest_distances_of_other_pairs_Å": {"Na–Zn": 3.6, "Na–Na": 3.91}, "lowest_mixture_of_other_formulas": [{"formula": "NaAsSe2", "space_group": "Cc", "share_of_atoms": 0.667, "formation_energy_eV_per_atom": -0.642, "structure_is_by_analogy": true}, {"formula": "ZnSe", "space_group": "F-43m", "share_of_atoms": 0.333, "formation_energy_eV_per_atom": -0.828, "structure_is_from": "the Materials Project"}], "energy_above_that_mixture_meV_per_atom": 76}, "structure": {"cell": {"a": 8.356, "b": 3.906, "c": 9.071, "beta": 102.25}, "sites": [["Na", "2e", 0.1935, 0.25, 0.2378], ["Zn", "2e", 0.0912, 0.25, 0.605], ["As", "2e", 0.6645, 0.25, 0.1196], ["Se", "2e", 0.1188, 0.25, 0.8794], ["Se", "2e", 0.5686, 0.25, 0.8499], ["Se", "2e", 0.7851, 0.25, 0.4919]], "relaxed_in": "r²SCAN+rVV10", "before_relaxation": {"source": "a calculated one from the Alexandria database", "space_group": "P2_1/m", "cell": {"a": 8.774, "b": 3.955, "c": 9.136, "beta": 101.62}, "sites": [["Na", "2e", 0.1941, 0.25, 0.2325], ["Zn", "2e", 0.0907, 0.25, 0.6039], ["As", "2e", 0.6582, 0.25, 0.1217], ["Se", "2e", 0.1349, 0.25, 0.8807], ["Se", "2e", 0.568, 0.25, 0.8518], ["Se", "2e", 0.7959, 0.25, 0.5012]]}}, "notes_on_the_results": {"notes": ["Through its 7 Se, Na shares faces with 2 Na, edges with 2 Na, 3 Zn and 4 As, and corners with 3 Zn and 4 As. Through its 4 Se, Zn shares edges with 3 Na and 2 Zn, and corners with 3 Na, 2 Zn (Zn–Se–Zn 105°) and 2 As. Through its 5 Se, As shares edges with 4 Na and 4 As, and corners with 4 Na and 2 Zn.", "The strongest bonds, judged by their lengths, form a three-dimensional network, which would be layers without the As–Se bonds of 2.81 Å or more.", "No moments survive from a start with parallel spins.", "The band gap is indirect, from a point near k = (0, 0.16, 0.45) to the zone-boundary point k = (0.5, 0, 0). The least direct gap lies at the zone-boundary point k = (0.5, 0, 0). Here k is in the reciprocal axes of the conventional cell."], "on_the_method": {"known_error": "On compounds with a large volume per atom in our tests, it missed measured formation enthalpies by 0.06 eV per atom and volumes by 1.7% on average. Its competing phases and elements may have used any of our builds. Put on one zero, their energies agreed within 0.13 meV per atom in nine of ten, but about one magnetic run in fifty ended in another state."}}, "run_times": {"relaxation_and_ground_state": ["The learned potential PET-MAD, first guess at the structure, which DFT may not use (12 atoms): 13 s on 4 vCPUs (Intel Xeon).", "r²SCAN+rVV10 single point (12 atoms, 36 k-points, spin-polarised): 27 s on 4 vCPUs (Intel Xeon).", "r²SCAN+rVV10 single point (12 atoms, 150 k-points): 11 s on 16 vCPUs (Intel Xeon).", "r²SCAN+rVV10 relaxation (12 atoms, 36 k-points, 11 steps): 23 s on 16 vCPUs (Intel Xeon).", "r²SCAN+rVV10 single point with band energies, 2 runs (12 atoms, 36 k-points): 5 s (bands at 32 k-points) and 17 s (bands at 94 k-points) on 16 vCPUs (Intel Xeon).", "r²SCAN+rVV10 single point with band energies (12 atoms, 36 k-points, bands at 15 k-points): 13 s on 4 vCPUs (Intel Xeon).", "Together these used 18 vCPU-minutes."]}}